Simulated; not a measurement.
{"formula": "Pb2MnInBr8", "space_group": "P2/m", "property": "band gap", "method": {"name": "HSE06, without phonons or spin–orbit coupling", "program": "dft", "known_error": "In our tests on 44 magnetic insulators of 3d metals, HSE06 missed the measured gap, mostly an edge of absorption, by 0.7 eV on average, and was usually too wide."}, "notes": ["Whether the gap is direct is judged in the zone of the magnetic cell, which is twice as large as the crystal's primitive cell and folds its bands.", "Spin–orbit coupling, which is left out, may narrow or close this gap.", "In our tests on 186 insulators with lead, it took 0.3 eV off the gap in the median, and up to 1.4.", "HSE06 can hold up moments and open a false gap in a compound that is really a metal, as many with one d electron or a mixed valence are.", "HSE06 with spin–orbit coupling isn't set up here for magnets.", "The remaining notes are on the crystal's structure and ground state.", "r²SCAN+U+rVV10 can choose the wrong magnetic order, or give one to a crystal that really has none."], "caution": "The crystal's structure or ground state is in some doubt; see the notes after the results.", "values": {"band_gap_eV": 0.28, "gap_type": "indirect", "least_direct_gap_eV": 0.82, "band_gap_with_spin_orbit_eV": null, "sizes_of_the_largest_moments_within_atomic_spheres_μB": {"Mn": 4.56, "In": 0.3}}, "structure": {"cell": {"a": 6.583, "b": 8.405, "c": 7.005, "beta": 90.5}, "sites": [["Pb", "2i", 0, 0.2421, 0], ["Mn", "1g", 0.5, 0, 0.5], ["In", "1h", 0.5, 0.5, 0.5], ["Br", "2m", 0.279, 0, 0.8234], ["Br", "2n", 0.2596, 0.5, 0.8363], ["Br", "4o", 0.2632, 0.2349, 0.3572]], "relaxed_in": "r²SCAN+U+rVV10 (U = 1.7 eV on Mn)", "starting_structure": "a calculated one from the Alexandria database"}, "ground_state": {"method": "r²SCAN+U+rVV10", "program": "dft", "energy_above_hull_meV_per_atom": 96, "band_gap_eV": 0.0, "band_gap_with_spin_orbit_eV": 0.0, "magnetic_order": "antiferromagnetic"}, "notes_on_the_results": {"notes": ["The remaining notes are on the crystal's structure and ground state.", "The crystal comes out as a metal with its U, which suits insulators: a U favours moments, and an order of charges or orbitals that would open a gap can be missed."]}, "run_times": {"this_property": ["HSE06 single point with band energies, 3 runs (24 atoms, 18 k-points, spin-polarised): from 53 s (bands at 9 k-points) to 1.9 min (bands at 7 k-points) on 32 vCPUs (Intel Xeon), summing to 4.5 min.", "PBEsol+U single point, 2 runs (24 atoms, 6 k-points, spin-polarised): 16 to 25 s each on 4 vCPUs (Intel Xeon).", "PBEsol+U search for the lowest filling of the orbitals (24 atoms, 6 k-points, spin-polarised, light settings): 20 s on 4 vCPUs (Intel Xeon).", "Together these used 2.4 vCPU-hours."]}}